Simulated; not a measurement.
{"series": "Ions by the loss of Cl from MMe2Cl2, in the gas", "what_changes": "the central atom, M", "about": "These values are gathered from the members' own records, and the series may have further members that aren't given here. A pair of members is compared in the methods that have both. The methods disagree on it if two put it in opposite orders, each by more than any stated margin, and it's otherwise too close to tell if one is within that margin. Signs are counted likewise. A percentage is null where the mean size is within the margin. Agreement between methods doesn't show that they're right.", "quantities": [{"quantity": "the threshold at 0 K of dissociative attachment, with the electron on what is lost, in eV", "methods_and_checks": ["A threshold is the least energy that an electron has to bring for the parts at rest, with no barrier or resonance calculated, and a negative one means that the step gives out energy. Single points in PySCF, in a triple-zeta basis with diffuse functions (quadruple zeta for CCSD(T)), on ωB97X-D3(BJ) structures, with a shared spin–orbit shift and, unless the value is vertical, zero-point energy. A member may never have been made. Each ion has the lowest form that any start reached. Other isomers weren't searched for, and may lie lower. Thresholds of attachment aren't checked against measurements."], "members": [{"member": "e⁻ + SiMe2Cl2 → SiMe2Cl + Cl⁻", "ωB97M-V": 1.44, "PBE0-D3(BJ)": 1.31, "r²SCAN-D4": 1.25, "B2GP-PLYP-D3(BJ)": 1.36, "CCSD(T)": 1.41}, {"member": "e⁻ + GeMe2Cl2 → GeMe2Cl + Cl⁻", "ωB97M-V": 0.69, "PBE0-D3(BJ)": 0.71, "r²SCAN-D4": 0.65, "B2GP-PLYP-D3(BJ)": 0.75, "CCSD(T)": 0.78}, {"member": "e⁻ + SnMe2Cl2 → SnMe2Cl + Cl⁻", "ωB97M-V": 0.47, "PBE0-D3(BJ)": 0.48, "r²SCAN-D4": 0.42, "B2GP-PLYP-D3(BJ)": 0.5, "CCSD(T)": 0.54}], "agreement": {"margin": 0.05, "all methods": {"on_each_member's_sign": {"agree": 3, "disagree": 0}, "on_each_pair's_order": {"agree": 3, "disagree": 0}}, "PBE0-D3(BJ) against ωB97M-V": {"on_each_member's_sign": {"agree": 3, "disagree": 0}, "on_each_pair's_order": {"agree": 3, "disagree": 0}, "mean_difference": -0.0333, "mean_absolute_difference_as_percent_of_the_mean_size": 6.2, "mean_absolute_difference_in_changes_between_members_as_percent_of_their_mean_size": 15.5}, "r²SCAN-D4 against ωB97M-V": {"on_each_member's_sign": {"agree": 3, "disagree": 0}, "on_each_pair's_order": {"agree": 3, "disagree": 0}, "mean_difference": -0.0933, "mean_absolute_difference_as_percent_of_the_mean_size": 10.8, "mean_absolute_difference_in_changes_between_members_as_percent_of_their_mean_size": 15.5}, "B2GP-PLYP-D3(BJ) against ωB97M-V": {"on_each_member's_sign": {"agree": 3, "disagree": 0}, "on_each_pair's_order": {"agree": 3, "disagree": 0}, "mean_difference": 0.00333, "mean_absolute_difference_as_percent_of_the_mean_size": 6.5, "mean_absolute_difference_in_changes_between_members_as_percent_of_their_mean_size": 14.4}, "CCSD(T) against ωB97M-V": {"on_each_member's_sign": {"agree": 3, "disagree": 0}, "on_each_pair's_order": {"agree": 3, "disagree": 0}, "mean_difference": 0.0433, "mean_absolute_difference_as_percent_of_the_mean_size": 7.3, "mean_absolute_difference_in_changes_between_members_as_percent_of_their_mean_size": 12.4}}}, {"quantity": "the threshold at 0 K of dissociative ionisation, in eV", "methods_and_checks": ["A threshold is the least energy that an electron has to bring for the parts at rest, with no barrier or resonance calculated, and a negative one means that the step gives out energy. Single points in PySCF, in a triple-zeta basis with diffuse functions (quadruple zeta for CCSD(T)), on ωB97X-D3(BJ) structures, with a shared spin–orbit shift and, unless the value is vertical, zero-point energy. A member may never have been made. Each ion has the lowest form that any start reached. Other isomers weren't searched for, and may lie lower. The check that follows covers only the members that are marked as within it. On 16 measured thresholds of dissociative ionisation (of halomethanes, three hydrides and three carbonyls), ωB97M-V is off by a mean of 0.25 eV (2.1%), which passes the limit of 3% that was set beforehand, as do its trends."], "members": [{"member": "e⁻ + SiMe2Cl2 → SiMe2Cl⁺ + Cl + 2 e⁻", "ωB97M-V": 11.59, "PBE0-D3(BJ)": 11.58, "r²SCAN-D4": 11.63, "B2GP-PLYP-D3(BJ)": 11.54, "CCSD(T)": 11.66}, {"member": "e⁻ + GeMe2Cl2 → GeMe2Cl⁺ + Cl + 2 e⁻", "ωB97M-V": 11.17, "PBE0-D3(BJ)": 11.15, "r²SCAN-D4": 11.22, "B2GP-PLYP-D3(BJ)": 11.15, "CCSD(T)": 11.24}], "agreement": {"margin": 0.05, "all methods": {"on_each_member's_sign": {"agree": 2, "disagree": 0}, "on_each_pair's_order": {"agree": 1, "disagree": 0}}, "PBE0-D3(BJ) against ωB97M-V": {"on_each_member's_sign": {"agree": 2, "disagree": 0}, "on_each_pair's_order": {"agree": 1, "disagree": 0}, "mean_difference": -0.015, "mean_absolute_difference_as_percent_of_the_mean_size": 0.1, "mean_absolute_difference_in_changes_between_members_as_percent_of_their_mean_size": 2.4}, "r²SCAN-D4 against ωB97M-V": {"on_each_member's_sign": {"agree": 2, "disagree": 0}, "on_each_pair's_order": {"agree": 1, "disagree": 0}, "mean_difference": 0.045, "mean_absolute_difference_as_percent_of_the_mean_size": 0.4, "mean_absolute_difference_in_changes_between_members_as_percent_of_their_mean_size": 2.4}, "B2GP-PLYP-D3(BJ) against ωB97M-V": {"on_each_member's_sign": {"agree": 2, "disagree": 0}, "on_each_pair's_order": {"agree": 1, "disagree": 0}, "mean_difference": -0.035, "mean_absolute_difference_as_percent_of_the_mean_size": 0.3, "mean_absolute_difference_in_changes_between_members_as_percent_of_their_mean_size": 7.1}, "CCSD(T) against ωB97M-V": {"on_each_member's_sign": {"agree": 2, "disagree": 0}, "on_each_pair's_order": {"agree": 1, "disagree": 0}, "mean_difference": 0.07, "mean_absolute_difference_as_percent_of_the_mean_size": 0.6, "mean_absolute_difference_in_changes_between_members_as_percent_of_their_mean_size": 0.0}}}, {"quantity": "the threshold at 0 K of dissociative attachment, with the electron on what remains, in eV", "methods_and_checks": ["A threshold is the least energy that an electron has to bring for the parts at rest, with no barrier or resonance calculated, and a negative one means that the step gives out energy. Single points in PySCF, in a triple-zeta basis with diffuse functions (quadruple zeta for CCSD(T)), on ωB97X-D3(BJ) structures, with a shared spin–orbit shift and, unless the value is vertical, zero-point energy. A member may never have been made. Each ion has the lowest form that any start reached. Other isomers weren't searched for, and may lie lower. Thresholds of attachment aren't checked against measurements."], "members": [{"member": "e⁻ + SiMe2Cl2 → SiMe2Cl⁻ + Cl", "ωB97M-V": 3.43, "PBE0-D3(BJ)": 3.46, "r²SCAN-D4": 3.52, "B2GP-PLYP-D3(BJ)": 3.44, "CCSD(T)": 3.37}, {"member": "e⁻ + GeMe2Cl2 → GeMe2Cl⁻ + Cl", "ωB97M-V": 2.23, "PBE0-D3(BJ)": 2.32, "r²SCAN-D4": 2.3, "B2GP-PLYP-D3(BJ)": 2.28, "CCSD(T)": 2.24}], "agreement": {"margin": 0.05, "all methods": {"on_each_member's_sign": {"agree": 2, "disagree": 0}, "on_each_pair's_order": {"agree": 1, "disagree": 0}}, "PBE0-D3(BJ) against ωB97M-V": {"on_each_member's_sign": {"agree": 2, "disagree": 0}, "on_each_pair's_order": {"agree": 1, "disagree": 0}, "mean_difference": 0.06, "mean_absolute_difference_as_percent_of_the_mean_size": 2.1, "mean_absolute_difference_in_changes_between_members_as_percent_of_their_mean_size": 5.0}, "r²SCAN-D4 against ωB97M-V": {"on_each_member's_sign": {"agree": 2, "disagree": 0}, "on_each_pair's_order": {"agree": 1, "disagree": 0}, "mean_difference": 0.08, "mean_absolute_difference_as_percent_of_the_mean_size": 2.8, "mean_absolute_difference_in_changes_between_members_as_percent_of_their_mean_size": 1.7}, "B2GP-PLYP-D3(BJ) against ωB97M-V": {"on_each_member's_sign": {"agree": 2, "disagree": 0}, "on_each_pair's_order": {"agree": 1, "disagree": 0}, "mean_difference": 0.03, "mean_absolute_difference_as_percent_of_the_mean_size": 1.1, "mean_absolute_difference_in_changes_between_members_as_percent_of_their_mean_size": 3.3}, "CCSD(T) against ωB97M-V": {"on_each_member's_sign": {"agree": 2, "disagree": 0}, "on_each_pair's_order": {"agree": 1, "disagree": 0}, "mean_difference": -0.025, "mean_absolute_difference_as_percent_of_the_mean_size": 1.2, "mean_absolute_difference_in_changes_between_members_as_percent_of_their_mean_size": 5.8}}}]}